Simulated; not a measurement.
{"formula": "CrHfVO6", "space_group": "P4_2nm", "property": "lattice thermal conductivity", "of": {"temperature_K": 300}, "method": {"name": "harmonic phonons by finite displacements in r²SCAN+U", "program": "Our DFT code for the forces and phonopy 4.13 for the interpolation, with our own scripts for the force constants and sums", "known_error": "In our tests of r²SCAN, 11 of 136 crystals with a measured structure had an imaginary mode, and in 7 crystals whose lowest mode was at 20i to 73i cm⁻¹, VASP's lay within 9 cm⁻¹ of it."}, "notes": ["The values leave out spin–orbit coupling.", "The remaining notes are on the crystal's structure and ground state.", "In our tests on oxides, the gap in r²SCAN with a U missed measured ones by 0.5 eV on average, and was about as often too wide as too narrow.", "r²SCAN+U can choose the wrong magnetic order, or give one to a crystal that really has none."], "caution": "Some of these results are doubtful; see the notes after them.", "structure": {"cell": {"a": 4.622, "c": 8.989}, "sites": [["Cr", "2a", 0, 0, 0], ["Hf", "2a", 0, 0, 0.3298], ["V", "2a", 0, 0, 0.6632], ["O", "4c", 0.1838, 0.1838, 0.8286], ["O", "4c", 0.1962, 0.1962, 0.5178], ["O", "4c", 0.2081, 0.2081, 0.1627]], "relaxed_in": "r²SCAN+U (U = 1 eV on Cr and 1 eV on V)", "starting_structure": "a calculated one from the Alexandria database"}, "values": {"conductivity_W_per_m_K": null}, "ground_state": {"method": "r²SCAN+U", "program": "our DFT code", "energy_above_hull_meV_per_atom": 95, "magnetic_order": "ferromagnetic"}, "notes_on_the_results": {"notes": ["No conductivity was calculated, since the Boltzmann equation needs every phonon to be real.", "There are imaginary modes at 2 of the 6 wavevectors that were calculated. The lowest calculated mode is 40i cm⁻¹ at M. It has 74% of its kinetic energy on Hf and 22% on V, and moves the atoms mostly perpendicular to c. So the crystal would distort at 0 K, unless zero-point motion prevents it. Heat can make such a structure stable, which harmonic phonons can't show."]}, "run_times": {"this_property": ["Our DFT code, r²SCAN+U single point, 75 runs (spin-polarised): from 51 s (18 atoms, 512 k-points) to 9.7 min (36 atoms, 256 k-points) on 16 vCPUs, summing to 5.9 h.", "Our DFT code, PBEsol+U single point, 3 runs (18 atoms, spin-polarised): from 18 s (75 k-points) to 34 s (192 k-points) on 4 vCPUs (Intel Xeon), summing to 86 s.", "Our DFT code, PBEsol+U relaxation (18 atoms, 100 k-points, spin-polarised, 7 steps): 14 s on 16 vCPUs (AMD EPYC).", "Our DFT code, PBEsol+U single point with band energies (18 atoms, 192 k-points, bands at 73 k-points, spin-polarised): 31 s on 16 vCPUs (Intel Xeon).", "Our DFT code, PBEsol+U single point with band energies, 2 runs (18 atoms, 192 k-points, spin-polarised): 27 s (bands at 6 k-points) and 34 s (bands at 12 k-points) on 4 vCPUs (Intel Xeon).", "Our DFT code, PBEsol+U DFPT permittivity and Born charges with their ground state (18 atoms, 128 k-points, further k-points of its own for the field's response, spin-polarised): 49 s on 16 vCPUs (AMD EPYC).", "phonopy, phonon spectrum and thermal properties from given force constants (18 atoms): 5 s on 4 vCPUs (Intel Xeon).", "phonopy, phonon density of states from given force constants (18 atoms): 2 s on 4 vCPUs (Intel Xeon).", "Together these used 95 vCPU-hours."]}}